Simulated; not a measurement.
{"material": "amorphous Zr₃₆Hf₃₄La₃₀ oxide", "family": "amorphous high-κ oxides", "design": {"base": "Hf", "second": "Zr", "second_percent": 36, "third": "La", "third_percent": 30, "fourth": null, "fourth_percent": 0, "nitrogen": 0}, "nominal_atomic_percent": {"Hf": 11.93, "La": 10.53, "O": 64.91, "Zr": 12.63}, "method": "One cell of this glass, which learned potentials quenched from the melt and DFT then relaxed. One cell's values scatter about the glass's. Springs kept the hot anions from pairing. So fast a quench leaves more disorder than a real glass has, and the composition may really crystallise or unmix. VASP then calculated the cells in r²SCAN+rVV10 at one k-point, without spin. A cell counts as relaxed if no force is over 0.15 eV/Å. A learned potential proposes how the ions follow a strain or a field, and directions in which it slides are pinned. That can leave one cell's modulus a fifth too high. The moduli are Voigt's averages, an upper bound. Neighbours are counted within 1.32 times the cation's usual distance to its three nearest anions, and their means are over the cations. The mean bond length averages each kind of bond's median. The formation energy is from the elements' crystals and molecules, whose runs had their own cutoff and k-meshes, with no correction. The electrons' responses are plain r²SCAN's. The spectrum is of independent electrons on a finer mesh, with the empty bands raised by HSE06's shift. Tauc's line is fitted where α is 30,000 to 200,000 per cm, and no gap is given where it ends well below the cells' lowest transitions. The index is at 633 nm, from ε∞ in a finite field, with that spectrum's dispersion.", "check_against_measurements": {"summary": "Against measurements on dense films and bulk glasses of oxides and oxynitrides, this method's mean error, and its root-mean-square error in a change, were: density 1% low and 5% (45 cases); Young's modulus 18% low and 21% (29 cases); index 1% high and 3% (34 cases); dielectric constant κ 3% low and 37% (76 cases); Tauc gap 13% low and 23% (31 cases, and 1 with no value). Over amorphous materials of all sorts, they were 1% high and 2% for 50 bond lengths, and 1% high and 13% for 53 coordination numbers. No formation energy or thermal conductivity was compared.", "properties": {"density": {"bar": "met", "least_change_taken_as_resolved": "12%"}, "Young's modulus": {"bar": "missed, with an error in a change of 21% (23% among films), against a bar of 11% and 64% for predicting no change", "least_change_taken_as_resolved": "26%"}, "refractive index": {"bar": "missed, with an error in a change of 4.1% among films, against a bar of 3.5% and 19% for predicting no change", "least_change_taken_as_resolved": "7%"}, "dielectric constant κ": {"bar": "missed, with an error in a change of 37% (45% among films), against a bar of 15% and 90% for predicting no change", "least_change_taken_as_resolved": "57%"}, "Tauc gap": {"bar": "missed, with an error in a change of 23%, against a bar of 9% and 39% for predicting no change", "least_change_taken_as_resolved": "26%"}, "mean bond length": {"bar": "missed, with an error in a change of 2.7% among films, against a bar of 2% and 22% for predicting no change", "least_change_taken_as_resolved": "4%"}, "mean coordination number": {"bar": "missed, with an error in a change of 13% (15% among films), against a bar of 10% and 69% for predicting no change", "least_change_taken_as_resolved": "17%"}}}, "known_limit": "In the comparison with measurements, five of nine films with much La or Zr had a calculated κ of 1.6 to 1.8 times the measured one, though two of LaLuO₃ had a third too little. So a rise in κ that comes from adding either may not be real.", "atoms_in_the_cell": {"Hf": 12, "La": 12, "O": 66, "Zr": 12}, "density_g_per_cm3": 6.95, "youngs_modulus_gpa": 103.528, "mean_coordination": 6.5, "mean_bond_length_angstrom": 2.262, "formation_energy_ev_per_atom": -3.724, "static_dielectric_constant": 24.29, "refractive_index": 2.1, "tauc_gap_ev": 5.143, "bulk_modulus_gpa": 70.305, "shear_modulus_gpa": 41.26, "electronic_dielectric_constant": 4.272, "hse06_gap_between_levels_at_gamma_ev": 5.019, "failures": [], "structure_from_the_learned_potential": {"cubic_cell_side_angstrom": 11.256, "positions_angstrom": {"Hf": [[0.905, 5.67, 1.812], [7.938, 1.073, 2.772], [9.604, 8.871, 7.888], [10.883, 6.163, 7.611], [4.882, 2.324, 6.949], [7.676, 0.522, 6.56], [0.675, 9.44, 2.606], [5.76, 5.007, 0.034], [6.998, 8.321, 10.189], [7.124, 3.466, 4.868], [5.066, 1.883, 1.789], [6.795, 9.888, 3.872]], "La": [[10.667, 0.339, 4.933], [10.499, 1.582, 8.402], [3.129, 3.017, 10.092], [3.953, 7.87, 2.099], [1.033, 2.084, 1.962], [7.918, 6.942, 1.875], [7.702, 4.994, 8.304], [1.805, 7.557, 5.365], [5.233, 8.775, 7.175], [1.801, 3.207, 6.209], [3.474, 11.054, 4.095], [9.095, 10.821, 0.142]], "O": [[3.169, 9.874, 0.84], [6.315, 1.733, 5.503], [10.726, 9.342, 4.064], [1.16, 0.072, 3.209], [0.903, 1.041, 6.586], [9.103, 7.002, 6.774], [8.274, 0.189, 4.553], [3.481, 1.249, 5.944], [10.723, 4.124, 2.218], [0.944, 11.215, 8.873], [10.747, 5.952, 0.181], [4.891, 1.012, 11.147], [3.06, 9.775, 6.361], [1.828, 1.167, 11.247], [10.128, 2.977, 10.904], [0.53, 5.932, 3.759], [8.997, 5.936, 3.575], [3.663, 1.548, 8.418], [1.601, 8.29, 10.147], [7.73, 4.746, 0.856], [1.239, 5.854, 8.926], [6.248, 3.508, 9.885], [10.22, 9.652, 9.608], [1.484, 4.119, 0.36], [8.737, 8.337, 0.146], [0.202, 8.054, 7.068], [6.227, 3.945, 6.801], [7.463, 8.029, 3.959], [3.49, 6.94, 7.338], [3.332, 1.752, 2.666], [6.747, 10.532, 10.386], [9.972, 7.163, 9.188], [8.028, 10.363, 2.217], [0.3, 5.05, 6.096], [0.272, 2.777, 4.411], [9.777, 1.292, 1.88], [6.862, 6.33, 10.111], [8.569, 1.142, 9.648], [4.0, 5.698, 10.35], [7.321, 1.864, 0.924], [9.018, 1.972, 6.581], [6.503, 10.152, 5.868], [6.314, 6.657, 6.766], [7.596, 8.786, 8.344], [1.08, 3.092, 8.871], [5.949, 3.174, 3.125], [8.597, 2.969, 3.493], [9.411, 10.638, 6.955], [0.055, 9.985, 0.674], [8.652, 4.618, 5.709], [3.34, 10.397, 9.367], [6.27, 1.124, 8.013], [5.594, 6.041, 1.857], [4.944, 8.405, 9.47], [6.242, 5.297, 4.53], [0.802, 7.659, 1.491], [2.873, 5.578, 2.263], [3.878, 6.424, 4.617], [5.776, 8.598, 0.653], [4.953, 9.258, 3.647], [3.991, 3.832, 5.016], [2.317, 8.859, 3.569], [3.754, 4.036, 7.565], [9.945, 4.526, 8.532], [4.542, 3.674, 0.964], [5.896, 0.413, 2.966]], "Zr": [[4.728, 10.136, 10.839], [4.679, 5.429, 6.26], [6.676, 1.465, 10.012], [7.872, 6.535, 5.244], [10.879, 7.963, 10.822], [1.643, 10.547, 10.616], [2.93, 6.97, 9.284], [0.079, 4.402, 10.143], [4.505, 4.766, 3.213], [9.067, 3.356, 1.27], [2.517, 0.067, 7.568], [10.394, 4.505, 4.334]]}}, "structure_relaxed_by_dft": {"cubic_cell_side_angstrom": 11.25, "positions_angstrom": {"Hf": [[0.906, 5.658, 1.8], [7.911, 1.086, 2.785], [9.623, 8.876, 7.887], [10.876, 6.156, 7.613], [4.891, 2.335, 6.935], [7.677, 0.517, 6.56], [0.652, 9.433, 2.629], [5.752, 5.0, 0.024], [6.98, 8.337, 10.182], [7.139, 3.475, 4.875], [5.065, 1.876, 1.782], [6.792, 9.88, 3.87]], "La": [[10.655, 0.402, 4.922], [10.482, 1.58, 8.394], [3.144, 3.02, 10.087], [3.95, 7.858, 2.113], [1.029, 2.067, 1.941], [7.896, 6.916, 1.858], [7.693, 5.039, 8.309], [1.783, 7.558, 5.364], [5.224, 8.78, 7.167], [1.812, 3.211, 6.208], [3.463, 11.047, 4.089], [9.077, 10.823, 0.155]], "O": [[3.146, 9.867, 0.837], [6.327, 1.739, 5.493], [10.763, 9.325, 4.149], [1.148, 0.074, 3.207], [0.914, 1.049, 6.567], [9.111, 7.017, 6.766], [8.262, 0.178, 4.552], [3.491, 1.242, 5.946], [10.723, 4.12, 2.214], [0.938, 11.21, 8.851], [10.734, 5.926, 0.169], [4.87, 1.016, 11.141], [3.061, 9.773, 6.355], [1.822, 1.146, 11.229], [10.144, 2.942, 10.9], [0.55, 5.922, 3.75], [9.01, 5.942, 3.565], [3.694, 1.539, 8.418], [1.59, 8.266, 10.166], [7.722, 4.717, 0.836], [1.236, 5.846, 8.918], [6.209, 3.505, 9.863], [10.238, 9.651, 9.62], [1.488, 4.103, 0.352], [8.718, 8.337, 0.153], [0.221, 8.051, 7.1], [6.242, 3.955, 6.798], [7.445, 8.016, 3.927], [3.487, 6.934, 7.31], [3.323, 1.771, 2.659], [6.726, 10.528, 10.371], [9.955, 7.157, 9.186], [8.014, 10.368, 2.22], [0.324, 5.069, 6.089], [0.283, 2.78, 4.404], [9.756, 1.279, 1.892], [6.858, 6.339, 10.134], [8.553, 1.137, 9.638], [3.996, 5.698, 10.341], [7.305, 1.859, 0.921], [9.023, 1.979, 6.535], [6.513, 10.146, 5.874], [6.316, 6.671, 6.761], [7.613, 8.789, 8.35], [1.081, 3.083, 8.848], [5.971, 3.16, 3.12], [8.61, 2.965, 3.5], [9.42, 10.654, 6.971], [0.042, 9.987, 0.692], [8.66, 4.638, 5.704], [3.329, 10.37, 9.342], [6.282, 1.13, 7.996], [5.596, 6.029, 1.852], [4.937, 8.385, 9.465], [6.254, 5.299, 4.526], [0.734, 7.649, 1.517], [2.874, 5.58, 2.246], [3.87, 6.386, 4.598], [5.757, 8.612, 0.657], [4.943, 9.245, 3.674], [4.032, 3.804, 5.033], [2.31, 8.853, 3.557], [3.764, 4.04, 7.567], [9.93, 4.525, 8.527], [4.542, 3.671, 0.974], [5.872, 0.402, 2.963]], "Zr": [[4.7, 10.132, 10.841], [4.685, 5.435, 6.252], [6.656, 1.457, 9.997], [7.877, 6.549, 5.231], [10.85, 7.951, 10.837], [1.61, 10.519, 10.594], [2.928, 6.972, 9.271], [0.085, 4.382, 10.131], [4.514, 4.748, 3.207], [9.07, 3.34, 1.264], [2.524, 0.076, 7.564], [10.4, 4.51, 4.333]]}}, "run_times": ["melt and quench on the learned potential PET-MAD-S 1.6 (with VASP's single points, to correct its pressure), 6 runs (97 to 102 atoms): 5,037 to 9,894 s each on 4 vCPUs (AMD EPYC).", "r²SCAN+rVV10 relaxation in VASP, 6 runs (97 to 102 atoms): 474 to 1,814 s each on 16 vCPUs (AMD EPYC, Intel Xeon).", "r²SCAN response to a field in VASP, 4 runs (97 to 102 atoms): 2,127 to 4,084 s each on 16 vCPUs (AMD EPYC, Intel Xeon).", "r²SCAN+rVV10 force constants in VASP, 4 runs (97 to 102 atoms): 899 to 1,404 s each on 16 vCPUs (AMD EPYC, Intel Xeon).", "r²SCAN+rVV10 elastic constants in VASP, 6 runs (97 to 102 atoms): 1,483 to 3,264 s each on 16 vCPUs (AMD EPYC, Intel Xeon).", "HSE06 levels in VASP, 4 runs (97 to 102 atoms): 374 to 508 s each on 16 vCPUs (AMD EPYC, Intel Xeon).", "r²SCAN optical spectrum in VASP, 4 runs (97 to 102 atoms): 827 to 1,384 s each on 16 vCPUs (AMD EPYC, Intel Xeon)."]}